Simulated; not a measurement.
{"formula": "Rb3Nd2TbTe6", "space_group": "C2/m", "property": "refractive index and optical absorption", "method": {"name": "r²SCAN+rVV10 by independent particles, moved to HSE06's gap, without excitons, local fields, phonons or spin–orbit coupling", "program": "our DFT code", "known_error": "We have no test with 4f electrons held in the core, and in our tests on 54 other crystals with direct gaps over 1.2 eV, it missed the refractive index measured below the gap by 3% on average."}, "notes": ["If p, d or f levels of Te form a band edge, spin–orbit coupling mixes them, which can brighten a weak or forbidden transition, though not one that parity forbids, and can shrink the spread between polarisations. The 4f electrons of Nd and Tb are held in the core, so every transition from or to them is missing, and the real crystal can absorb light below these onsets.", "Spin–orbit coupling, which is left out, may lower the onsets.", "The onsets share the error of HSE06's gap. In our tests on six semiconductors with 4f electrons in the core, HSE06's gap was narrower than the measured one, mostly an edge of absorption, by 0.35 eV on average and by up to 0.6.", "Coordinates of k are in the reciprocal axes of the conventional cell.", "The remaining notes are on the crystal's structure and ground state.", "Nd and Tb are calculated as trivalent, with their 4f electrons held in the core, so those moments and levels are left out. Their PAW files are pslibrary's, regenerated with an added f projector that was set by agreement with VASP.", "The ground state leaves out spin–orbit coupling, which may narrow its gap.", "The gap in r²SCAN+rVV10 is typically 20 to 30% too narrow, by our tests."], "values": {"refractive_index_at_long_wavelengths": 2.48, "electronic_permittivity": 6.15, "refractive_index_at_589_nm": 2.8, "refractive_index_at_589_nm_by_polarisation": {"perpendicular to the ab plane": 2.59, "along b": 2.9, "along a": 2.9}, "birefringence_at_long_wavelengths": 0.167, "birefringence_at_589_nm": 0.313, "abbe_number": null, "onset_of_direct_absorption_at_1_per_μm_eV": 2.7, "onset_above_band_gap_eV": 0.79, "onset_of_direct_absorption_at_10_per_μm_eV": 2.81, "direct_absorption_at_589_nm_per_μm": 0, "efficiency_of_an_ideal_solar_cell_0.5_μm_thick_by_direct_absorption_percent": 6.0}, "structure": {"cell": {"a": 7.916, "b": 13.712, "c": 8.849, "beta": 107.36}, "sites": [["Rb", "2a", 0, 0, 0], ["Rb", "4g", 0, 0.3311, 0], ["Nd", "4h", 0, 0.1664, 0.5], ["Tb", "2d", 0, 0.5, 0.5], ["Te", "4i", 0.2424, 0, 0.7069], ["Te", "8j", 0.2319, 0.3366, 0.7059]], "relaxed_in": "r²SCAN+rVV10", "starting_structure": "a calculated one from the Alexandria database"}, "ground_state": {"method": "r²SCAN+rVV10", "program": "our DFT code", "energy_above_hull_meV_per_atom": 0, "magnetic_order_without_4f_moments": "none"}, "notes_on_the_results": {"notes": ["Every transition is moved up by 0.41 eV, which makes the least direct gap 2.50 eV, as in HSE06. The band gap in HSE06 is 1.91 eV, and without phonons nothing is absorbed between the two.", "The transition across r²SCAN+rVV10's least direct gap, at a point near k = (0, 0.83, 0), is forbidden or nearly so: its Kane energy 2|p|²/m is under 0.01 eV. The first transition at that point whose mean Kane energy is 1 eV or more lies 0.41 eV higher.", "Some polarisation reaches 1 per μm at 2.69 eV, and at 2.78 eV all of them do, a spread of 0.09 eV. The first polarisation lies along a and the last perpendicular to the ab plane, 88° apart.", "Up to 9 eV, the mean ε₂, smoothed by 0.1 eV, has peaks of 11 at 3.1 eV and 8.7 at 5.2 eV.", "The mean index rises by 0.4515 from 656 to 486 nm, for an Abbe number of 4.0, which doesn't count, since the crystal absorbs at or near those wavelengths.", "Sunlight (AM1.5G) offers 16.7 mA/cm² above the band gap of 1.91 eV, of which a film 500 nm thick on a mirror, with no reflection at its front, absorbs 4.1 by direct transitions. With only the radiative loss of a perfect absorber with that gap, a film's efficiency would be 6.0%. With so indirect a gap a real film also absorbs with a phonon's help, as silicon does, and could be far more efficient."]}, "run_times": {"this_property": ["Our DFT code, HSE06 single point with band energies (12 atoms, 3×3×3 k-mesh, bands at 7 k-points): 4.8 min on 16 vCPUs (Intel Xeon).", "Our DFT code, r²SCAN+rVV10 single point with independent-particle optics (12 atoms, 36 k-points, 171 bands, k·p interpolation between the k-points): 2.6 min on 4 vCPUs (Intel Xeon).", "Our DFT code, r²SCAN+rVV10 single point with independent-particle optics (12 atoms, 36 k-points, 1 k-point for the optics, 41 empty bands): 63 s on 4 vCPUs (Intel Xeon).", "Together these used 92 vCPU-minutes."]}}